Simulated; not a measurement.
{"formula": "SrTcO3", "space_group": "Imma", "property": "band gap and magnetic moments under pressure", "method": {"name": "r²SCAN, from cells of slightly less and more volume with the shape and atoms relaxed, at 0 K", "program": "dft", "known_error": "In our tests of r²SCAN on nine mostly stiff crystals without moments, the gap's dE/d ln V was on average 1.0 eV from the measured one and its dE/dP 7 meV per GPa, though a soft crystal's error per GPa can be many times that, and those tests say nothing of a magnet's slopes."}, "notes": ["The remaining notes are on the crystal's structure and ground state.", "r²SCAN can choose the wrong magnetic order, or give one to a crystal that really has none."], "caution": "Some of these results are doubtful; see the notes after them.", "structure": {"cell": {"a": 5.577, "b": 7.88, "c": 5.632}, "sites": [["Sr", "4e", 0, 0.25, 0.497], ["Tc", "4a", 0, 0, 0], ["O", "4e", 0, 0.25, 0.9459], ["O", "8g", 0.25, 0.0284, 0.25]], "relaxed_in": "r²SCAN", "starting_structure": "a calculated one from the Materials Project"}, "values": {"gap_slope_with_pressure_meV_per_GPa": 5.9, "gap_slope_with_log_volume_eV": -1.1, "least_direct_gap_slope_with_log_volume_eV": -0.74, "log_moment_slope_with_log_volume": 0.51, "hydrostatic_bulk_modulus_GPa": 188}, "ground_state": {"method": "r²SCAN", "program": "dft", "energy_above_hull_meV_per_atom": 0, "band_gap_eV": 1.38, "magnetic_order": "antiferromagnetic"}, "notes_on_the_results": {"notes": ["With 2% less and more volume (steps of 0.02 in ln V), and the shape and atoms relaxed, in the same magnetic order, the pressure changes by +3.92 and −3.59 GPa, which is a bulk modulus of 188 GPa. Each 1% of volume changes a by 0.37%, b by 0.36% and c by 0.27%.", "The r²SCAN gap changes by +21 meV when squeezed and by −23 meV when stretched, so dE/d ln V is −1.10 eV and dE/dP is 5.9 meV per GPa.", "The least direct gap changes by +13 meV when squeezed and by −17 meV when stretched, so its dE/d ln V is −0.74 eV and its dE/dP is 3.9 meV per GPa.", "The integral of the spin density's size, which is 0.47 μB per atom, changes by −1.04% when squeezed and by +1.00% when stretched, so d ln m/d ln V is 0.51.", "Its elastic constants didn't settle whether the structure is mechanically stable, and these results are for it with its symmetry kept.", "A slope of under 1 eV in the volume is within the method's error, so even its sign is unsure.", "The remaining notes are on the crystal's structure and ground state.", "Without a U, the gap in r²SCAN of a compound with moments on an open d shell can be several times too narrow."]}, "run_times": {"this_property": ["r²SCAN relaxation in a fixed cell, 6 runs (10 atoms, 300 k-points, spin-polarised): from 10 s (2 steps) to 34 s (4 steps) on 16 vCPUs, summing to 2.0 min.", "r²SCAN single point with band energies, 3 runs (10 atoms, 300 k-points, spin-polarised): from 12 s (bands at 67 k-points) to 25 s (bands at 73 k-points) on 16 vCPUs (Intel Xeon), summing to 61 s.", "Together these used 49 vCPU-minutes."]}}